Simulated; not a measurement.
{"material": "amorphous AlNbO₄ on GaN", "family": "amorphous insulators on GaN and silicon carbide", "design": {"channel": "GaN", "host": "Nb", "guest": "Al", "share": 0.5, "nitrogen": 0}, "what": "one periodic stack of amorphous AlNbO₄ and GaN(0001), with two interfaces", "formula": "Al19Ga120Nb19H18N120O85", "method": "Quenched from the melt with the learned potential PET-MAD, and partly relaxed in r²SCAN with the channel's inner planes held. The barriers use this stack's line-up, HSE06 edges for the channel, and dielectric-dependent PBE0 edges for the vibrating glass. The channel is two mirrored halves, whose backs are capped with hydrogen and face each other across a gap.", "check_against_measurements": {"summary": "Barriers for holes were compared with 18 photoemission values from three groups, mostly of simple oxides on GaN. A change of insulator within one group's values was 0.63 eV off, against 1.03 eV for predicting no change, but among the metal oxides alone it was hardly better than predicting no change. Barriers for electrons failed the same check (1.6 eV off, no better than no change), and oxynitrides, the interface's own dipole and the other properties are unchecked.", "properties": {"barrier for holes": {"bar": "missed, with an error in a change of 0.63 eV, where 0.5 was allowed and predicting no change gives 1.03", "least_change_taken_as_resolved": "0.65 eV"}}, "failed": {"barrier for electrons": "an error in a change of 1.63 eV, against a bar of 0.50 and 1.60 for predicting no change"}}, "known_limit": "Against 12 measured cases on GaN and SiC, ten of this method's conduction edges were within about 0.8 eV, as often high as low. MgO's was about 3 eV too low, and that of an oxide of Al and Ti 1.5 eV too high. So a change in the barrier for electrons between insulators was no better than predicting none.", "caveats": ["By our own rule, a cell is partly crystallised if its cations' strongest Bragg peak is over half a perfect crystal's. Glassy ones have 0.15 to 0.4 of it, and some lie between.", "The hybrid's gaps of these glasses can miss those of real films by about 2 eV either way. Silica's is 9.9 eV against a measured 8.9 (Afanas'ev and Stesmans, 2000), and MgO's barriers on GaN are 2.3 eV for holes and 0.1 for electrons, against a measured 1.2 and 2.8 (Supardan and colleagues, 2019)."], "against_photoemission": "This very pair wasn't compared. In the check's Al₂O₃ on GaN, the insulator's conduction edge over the channel's valence edge is 0.13 eV above the median of 3 series of measurements (whose values span 0.8 eV), and the barrier for holes is within 0.1 eV of the median of 2 series of measurements (whose values span 0.8 eV). In the check's Al₀.₆₄Ti₀.₃₆O₁.₆₈ on GaN, the insulator's conduction edge over the channel's valence edge is 1.55 eV above one group's measured value, and the barrier for holes is 0.66 eV above one group's measured value. This design may miss by another amount.", "quench_ps": 13.8, "partly_crystallised": false, "strongest_bragg_peak_of_the_cations": 0.212, "barriers_ev": {"electrons": 1.113, "holes": 1.602}, "r2scan_gap_at_one_k_point_ev": 2.303, "largest_force_left_ev_angstrom": 0.123, "structure_from_learned_potential": {"lattice_angstrom": [[9.567, 5.524, 0.0], [-9.567, 5.524, 0.0], [0.0, 0.0, 47.188]], "sites_fractional": [["Ga", 0.007, 0.5078, 0.5937], ["Ga", 0.1732, 0.8381, 0.5947], ["Ga", 0.0061, 0.0016, 0.5947], ["Ga", 0.1693, 0.3411, 0.5953], ["Ga", 0.3414, 0.6706, 0.5951], ["Ga", 0.3377, 0.1711, 0.5945], ["Ga", 0.5002, 0.5027, 0.5919], ["Ga", 0.6729, 0.8379, 0.5951], ["Ga", 0.504, 0.0026, 0.5943], ["Ga", 0.6706, 0.3376, 0.5927], ["Ga", 0.8368, 0.6703, 0.5942], ["Ga", 0.8398, 0.1728, 0.5912], ["N", 0.1765, 0.6734, 0.581], ["N", 0.3417, 0.008, 0.5806], ["N", 0.1698, 0.1724, 0.5823], ["N", 0.3344, 0.5033, 0.5801], ["N", 0.506, 0.8361, 0.5812], ["N", 0.5022, 0.336, 0.5803], ["N", 0.6669, 0.6698, 0.5805], ["N", 0.8398, 0.0028, 0.5808], ["N", 0.6703, 0.171, 0.5804], ["N", 0.8377, 0.5036, 0.581], ["N", 0.0053, 0.8365, 0.5802], ["N", 0.0044, 0.3401, 0.5801], ["Ga", 0.1687, 0.6682, 0.5398], ["Ga", 0.3344, 0.0009, 0.5396], ["Ga", 0.1669, 0.1675, 0.5402], ["Ga", 0.3329, 0.5006, 0.5393], ["Ga", 0.5006, 0.8331, 0.5398], ["Ga", 0.4996, 0.3331, 0.5391], ["Ga", 0.6669, 0.6675, 0.5394], ["Ga", 0.8342, 0.9993, 0.5394], ["Ga", 0.6663, 0.1668, 0.5391], ["Ga", 0.8343, 0.5009, 0.5395], ["Ga", 0.001, 0.8338, 0.5395], ["Ga", 0.0013, 0.3348, 0.5391], ["N", 0.0, 0.5, 0.526], ["N", 0.1667, 0.8333, 0.526], ["N", 0.0, 0.0, 0.526], ["N", 0.1667, 0.3333, 0.526], ["N", 0.3333, 0.6667, 0.526], ["N", 0.3333, 0.1667, 0.526], ["N", 0.5, 0.5, 0.526], ["N", 0.6667, 0.8333, 0.526], ["N", 0.5, 0.0, 0.526], ["N", 0.6667, 0.3333, 0.526], ["N", 0.8333, 0.6667, 0.526], ["N", 0.8333, 0.1667, 0.526], ["Ga", 0.0, 0.5, 0.4845], ["Ga", 0.1667, 0.8333, 0.4845], ["Ga", 0.0, 0.0, 0.4845], ["Ga", 0.1667, 0.3333, 0.4845], ["Ga", 0.3333, 0.6667, 0.4845], ["Ga", 0.3333, 0.1667, 0.4845], ["Ga", 0.5, 0.5, 0.4845], ["Ga", 0.6667, 0.8333, 0.4845], ["Ga", 0.5, 0.0, 0.4845], ["Ga", 0.6667, 0.3333, 0.4845], ["Ga", 0.8333, 0.6667, 0.4845], ["Ga", 0.8333, 0.1667, 0.4845], ["N", 0.1667, 0.6667, 0.4709], ["N", 0.3333, 1.0, 0.4709], ["N", 0.1667, 0.1667, 0.4709], ["N", 0.3333, 0.5, 0.4709], ["N", 0.5, 0.8333, 0.4709], ["N", 0.5, 0.3333, 0.4709], ["N", 0.6667, 0.6667, 0.4709], ["N", 0.8333, 1.0, 0.4709], ["N", 0.6667, 0.1667, 0.4709], ["N", 0.8333, 0.5, 0.4709], ["N", 0.0, 0.8333, 0.4709], ["N", 1.0, 0.3333, 0.4709], ["Ga", 0.1667, 0.6667, 0.4295], ["Ga", 0.3333, 1.0, 0.4295], ["Ga", 0.1667, 0.1667, 0.4295], ["Ga", 0.3333, 0.5, 0.4295], ["Ga", 0.5, 0.8333, 0.4295], ["Ga", 0.5, 0.3333, 0.4295], ["Ga", 0.6667, 0.6667, 0.4295], ["Ga", 0.8333, 1.0, 0.4295], ["Ga", 0.6667, 0.1667, 0.4295], ["Ga", 0.8333, 0.5, 0.4295], ["Ga", 0.0, 0.8333, 0.4295], ["Ga", 1.0, 0.3333, 0.4295], ["N", 0.0, 0.5, 0.4159], ["N", 0.1667, 0.8333, 0.4159], ["N", 0.0, 0.0, 0.4159], ["N", 0.1667, 0.3333, 0.4159], ["N", 0.3333, 0.6667, 0.4159], ["N", 0.3333, 0.1667, 0.4159], ["N", 0.5, 0.5, 0.4159], ["N", 0.6667, 0.8333, 0.4159], ["N", 0.5, 0.0, 0.4159], ["N", 0.6667, 0.3333, 0.4159], ["N", 0.8333, 0.6667, 0.4159], ["N", 0.8333, 0.1667, 0.4159], ["Ga", 0.0, 0.5, 0.3744], ["Ga", 0.1667, 0.8333, 0.3744], ["Ga", 0.0, 0.0, 0.3744], ["Ga", 0.1667, 0.3333, 0.3744], ["Ga", 0.3333, 0.6667, 0.3744], ["Ga", 0.3333, 0.1667, 0.3744], ["Ga", 0.5, 0.5, 0.3744], ["Ga", 0.6667, 0.8333, 0.3744], ["Ga", 0.5, 0.0, 0.3744], ["Ga", 0.6667, 0.3333, 0.3744], ["Ga", 0.8333, 0.6667, 0.3744], ["Ga", 0.8333, 0.1667, 0.3744], ["N", 0.1667, 0.6667, 0.3609], ["N", 0.3333, 1.0, 0.3609], ["N", 0.1667, 0.1667, 0.3609], ["N", 0.3333, 0.5, 0.3609], ["N", 0.5, 0.8333, 0.3609], ["N", 0.5, 0.3333, 0.3609], ["N", 0.6667, 0.6667, 0.3609], ["N", 0.8333, 1.0, 0.3609], ["N", 0.6667, 0.1667, 0.3609], ["N", 0.8333, 0.5, 0.3609], ["N", 0.0, 0.8333, 0.3609], ["N", 1.0, 0.3333, 0.3609], ["H", 0.3333, 1.0, 0.3393], ["H", 0.1667, 0.1667, 0.3393], ["H", 0.3333, 0.5, 0.3393], ["H", 0.5, 0.8333, 0.3393], ["H", 0.6667, 0.6667, 0.3393], ["H", 0.6667, 0.1667, 0.3393], ["H", 0.8333, 0.5, 0.3393], ["H", 0.0, 0.8333, 0.3393], ["H", 1.0, 0.3333, 0.3393], ["Ga", 0.993, 0.4907, 0.0001], ["Ga", 0.1643, 0.8265, 0.0011], ["Ga", 0.0031, 0.9984, 0.9984], ["Ga", 0.1609, 0.3269, 0.0008], ["Ga", 0.3343, 0.667, 0.9968], ["Ga", 0.3281, 0.1575, 0.9998], ["Ga", 0.4992, 0.5024, 0.9989], ["Ga", 0.6666, 0.8325, 0.0016], ["Ga", 0.4963, 0.996, 0.0011], ["Ga", 0.6621, 0.3268, 0.9994], ["Ga", 0.8314, 0.6636, 0.0015], ["Ga", 0.8319, 0.1647, 0.0008], ["N", 0.1636, 0.6578, 0.0124], ["N", 0.3303, 0.9935, 0.0147], ["N", 0.1671, 0.1635, 0.0139], ["N", 0.3293, 0.4984, 0.0119], ["N", 0.4959, 0.8294, 0.014], ["N", 0.4956, 0.3318, 0.0118], ["N", 0.6655, 0.665, 0.0142], ["N", 0.8373, 0.9989, 0.0133], ["N", 0.6629, 0.1626, 0.0146], ["N", 0.8277, 0.4946, 0.0136], ["N", 0.9989, 0.8306, 0.0135], ["N", 0.9968, 0.3292, 0.0147], ["Ga", 0.1669, 0.6651, 0.0543], ["Ga", 0.3333, 0.9995, 0.0554], ["Ga", 0.1667, 0.1659, 0.0549], ["Ga", 0.3328, 0.5004, 0.0541], ["Ga", 0.4988, 0.8326, 0.055], ["Ga", 0.4994, 0.3333, 0.0541], ["Ga", 0.6664, 0.6663, 0.0553], ["Ga", 0.8348, 0.0003, 0.0547], ["Ga", 0.6663, 0.1663, 0.0553], ["Ga", 0.8325, 0.4989, 0.0549], ["Ga", 0.0001, 0.8338, 0.0549], ["Ga", 0.9996, 0.3328, 0.0554], ["N", 0.0, 0.5, 0.0686], ["N", 0.1667, 0.8333, 0.0686], ["N", 0.0, 0.0, 0.0686], ["N", 0.1667, 0.3333, 0.0686], ["N", 0.3333, 0.6667, 0.0686], ["N", 0.3333, 0.1667, 0.0686], ["N", 0.5, 0.5, 0.0686], ["N", 0.6667, 0.8333, 0.0686], ["N", 0.5, 0.0, 0.0686], ["N", 0.6667, 0.3333, 0.0686], ["N", 0.8333, 0.6667, 0.0686], ["N", 0.8333, 0.1667, 0.0686], ["Ga", 0.0, 0.5, 0.1101], ["Ga", 0.1667, 0.8333, 0.1101], ["Ga", 0.0, 0.0, 0.1101], ["Ga", 0.1667, 0.3333, 0.1101], ["Ga", 0.3333, 0.6667, 0.1101], ["Ga", 0.3333, 0.1667, 0.1101], ["Ga", 0.5, 0.5, 0.1101], ["Ga", 0.6667, 0.8333, 0.1101], ["Ga", 0.5, 0.0, 0.1101], ["Ga", 0.6667, 0.3333, 0.1101], ["Ga", 0.8333, 0.6667, 0.1101], ["Ga", 0.8333, 0.1667, 0.1101], ["N", 0.1667, 0.6667, 0.1236], ["N", 0.3333, 1.0, 0.1236], ["N", 0.1667, 0.1667, 0.1236], ["N", 0.3333, 0.5, 0.1236], ["N", 0.5, 0.8333, 0.1236], ["N", 0.5, 0.3333, 0.1236], ["N", 0.6667, 0.6667, 0.1236], ["N", 0.8333, 1.0, 0.1236], ["N", 0.6667, 0.1667, 0.1236], ["N", 0.8333, 0.5, 0.1236], ["N", 0.0, 0.8333, 0.1236], ["N", 1.0, 0.3333, 0.1236], ["Ga", 0.1667, 0.6667, 0.1651], ["Ga", 0.3333, 1.0, 0.1651], ["Ga", 0.1667, 0.1667, 0.1651], ["Ga", 0.3333, 0.5, 0.1651], ["Ga", 0.5, 0.8333, 0.1651], ["Ga", 0.5, 0.3333, 0.1651], ["Ga", 0.6667, 0.6667, 0.1651], ["Ga", 0.8333, 1.0, 0.1651], ["Ga", 0.6667, 0.1667, 0.1651], ["Ga", 0.8333, 0.5, 0.1651], ["Ga", 0.0, 0.8333, 0.1651], ["Ga", 1.0, 0.3333, 0.1651], ["N", 0.0, 0.5, 0.1787], ["N", 0.1667, 0.8333, 0.1787], ["N", 0.0, 0.0, 0.1787], ["N", 0.1667, 0.3333, 0.1787], ["N", 0.3333, 0.6667, 0.1787], ["N", 0.3333, 0.1667, 0.1787], ["N", 0.5, 0.5, 0.1787], ["N", 0.6667, 0.8333, 0.1787], ["N", 0.5, 0.0, 0.1787], ["N", 0.6667, 0.3333, 0.1787], ["N", 0.8333, 0.6667, 0.1787], ["N", 0.8333, 0.1667, 0.1787], ["Ga", 0.0, 0.5, 0.2202], ["Ga", 0.1667, 0.8333, 0.2202], ["Ga", 0.0, 0.0, 0.2202], ["Ga", 0.1667, 0.3333, 0.2202], ["Ga", 0.3333, 0.6667, 0.2202], ["Ga", 0.3333, 0.1667, 0.2202], ["Ga", 0.5, 0.5, 0.2202], ["Ga", 0.6667, 0.8333, 0.2202], ["Ga", 0.5, 0.0, 0.2202], ["Ga", 0.6667, 0.3333, 0.2202], ["Ga", 0.8333, 0.6667, 0.2202], ["Ga", 0.8333, 0.1667, 0.2202], ["N", 0.1667, 0.6667, 0.2337], ["N", 0.3333, 1.0, 0.2337], ["N", 0.1667, 0.1667, 0.2337], ["N", 0.3333, 0.5, 0.2337], ["N", 0.5, 0.8333, 0.2337], ["N", 0.5, 0.3333, 0.2337], ["N", 0.6667, 0.6667, 0.2337], ["N", 0.8333, 1.0, 0.2337], ["N", 0.6667, 0.1667, 0.2337], ["N", 0.8333, 0.5, 0.2337], ["N", 0.0, 0.8333, 0.2337], ["N", 1.0, 0.3333, 0.2337], ["H", 0.3333, 1.0, 0.2553], ["H", 0.1667, 0.1667, 0.2553], ["H", 0.3333, 0.5, 0.2553], ["H", 0.5, 0.8333, 0.2553], ["H", 0.6667, 0.6667, 0.2553], ["H", 0.6667, 0.1667, 0.2553], ["H", 0.8333, 0.5, 0.2553], ["H", 0.0, 0.8333, 0.2553], ["H", 1.0, 0.3333, 0.2553], ["O", 0.734, 0.9438, 0.7388], ["O", 0.7079, 0.8647, 0.6354], ["Al", 0.1485, 0.6953, 0.8167], ["Al", 0.9956, 0.2041, 0.7979], ["O", 0.7999, 0.1551, 0.9625], ["O", 0.2021, 0.8773, 0.6315], ["O", 0.7533, 0.9658, 0.8647], ["O", 0.7442, 0.5836, 0.8306], ["O", 0.8872, 0.0201, 0.8077], ["Al", 0.7447, 0.0223, 0.8979], ["O", 0.3138, 0.4937, 0.6802], ["O", 0.7941, 0.0183, 0.6841], ["O", 0.0597, 0.723, 0.7886], ["O", 0.2561, 0.4085, 0.7458], ["O", 0.7776, 0.4636, 0.9187], ["Nb", 0.8304, 0.651, 0.9242], ["O", 0.947, 0.4451, 0.9623], ["O", 0.1516, 0.5796, 0.7506], ["Nb", 0.017, 0.6234, 0.7549], ["O", 0.6985, 0.136, 0.9165], ["Al", 0.1253, 0.4724, 0.9004], ["O", 0.4912, 0.3556, 0.8158], ["Al", 0.7881, 0.2453, 0.8143], ["O", 0.1895, 0.1009, 0.9164], ["O", 0.5003, 0.0037, 0.9604], ["O", 0.3715, 0.6613, 0.635], ["Nb", 0.1442, 0.5053, 0.6574], ["O", 0.9385, 0.2524, 0.8317], ["O", 0.6702, 0.2668, 0.7887], ["O", 0.1046, 0.1599, 0.7778], ["O", 0.4703, 0.5382, 0.8556], ["O", 0.0312, 0.1336, 0.719], ["O", 0.6507, 0.8515, 0.9637], ["Nb", 0.8015, 0.6318, 0.7036], ["O", 0.8473, 0.1704, 0.6305], ["Nb", 0.1836, 0.2164, 0.7435], ["O", 0.0166, 0.9855, 0.6353], ["Nb", 0.7239, 0.9467, 0.8265], ["Nb", 0.5678, 0.5617, 0.8239], ["O", 0.1602, 0.96, 0.8709], ["Al", 0.484, 0.1482, 0.946], ["O", 0.1673, 0.8182, 0.9621], ["Nb", 0.6035, 0.7639, 0.7293], ["O", 0.161, 0.3812, 0.6327], ["O", 0.6496, 0.0624, 0.8192], ["O", 0.9088, 0.0777, 0.9141], ["Al", 0.8448, 0.3358, 0.6941], ["O", 0.8478, 0.7871, 0.6827], ["Al", 0.3267, 0.4417, 0.8802], ["O", 0.8207, 0.6864, 0.6312], ["O", 0.6277, 0.7576, 0.8161], ["O", 0.7337, 0.3331, 0.8392], ["Al", 0.8465, 0.5148, 0.8451], ["O", 0.2724, 0.9063, 0.9146], ["O", 0.2783, 0.6687, 0.8019], ["Al", 0.2586, 0.767, 0.9378], ["Al", 0.8518, 0.8386, 0.6471], ["Al", 0.1843, 0.0069, 0.6475], ["O", 0.4785, 0.2411, 0.6863], ["Al", 0.3932, 0.0688, 0.753], ["O", 0.4495, 0.9665, 0.689], ["Nb", 0.2951, 0.5462, 0.7769], ["O", 0.8518, 0.4562, 0.7535], ["O", 0.4442, 0.5346, 0.7909], ["O", 0.3245, 0.1115, 0.9618], ["O", 0.316, 0.1624, 0.7393], ["O", 0.3261, 0.2833, 0.8731], ["Al", 0.7563, 0.2632, 0.7566], ["Nb", 0.0804, 0.1747, 0.9312], ["Nb", 0.7067, 0.0491, 0.653], ["O", 0.6387, 0.2901, 0.9605], ["O", 0.4708, 0.187, 0.9108], ["Nb", 0.1238, 0.7845, 0.883], ["O", 0.287, 0.8983, 0.7368], ["O", 0.149, 0.3942, 0.8016], ["O", 0.9478, 0.3639, 0.9065], ["O", 0.6425, 0.339, 0.6322], ["O", 0.6962, 0.1958, 0.6769], ["Nb", 0.4682, 0.6072, 0.6619], ["O", 0.6854, 0.682, 0.9142], ["O", 0.3313, 0.1785, 0.6355], ["O", 0.593, 0.5268, 0.6757], ["O", 0.4639, 0.4736, 0.6311], ["O", 0.0077, 0.3829, 0.6814], ["O", 0.1874, 0.4702, 0.8648], ["O", 0.8269, 0.6602, 0.9624], ["O", 0.4478, 0.7042, 0.75], ["Nb", 0.5127, 0.3466, 0.6542], ["O", 0.3507, 0.6984, 0.9566], ["Nb", 0.3337, 0.1286, 0.8835], ["O", 0.2049, 0.7695, 0.85], ["Al", 0.6509, 0.0009, 0.9471], ["O", 0.437, 0.1176, 0.8515], ["O", 0.0062, 0.5292, 0.8287], ["Nb", 0.5194, 0.2074, 0.8165], ["O", 0.5063, 0.556, 0.9613], ["O", 0.1112, 0.2824, 0.9635], ["O", 0.5442, 0.9952, 0.632], ["O", 0.553, 0.752, 0.6909], ["O", 0.1865, 0.9651, 0.6833], ["Al", 0.1603, 0.9576, 0.9414], ["Al", 0.0825, 0.4211, 0.8345], ["O", 0.8684, 0.2323, 0.7802], ["Nb", 0.2612, 0.8599, 0.6977], ["O", 0.0098, 0.809, 0.918], ["Al", 0.5492, 0.1417, 0.6998], ["O", 0.6824, 0.6432, 0.7317], ["O", 0.2004, 0.682, 0.6828], ["O", 0.1822, 0.3479, 0.909], ["O", 0.5688, 0.1546, 0.7372], ["O", 0.0387, 0.5403, 0.6321], ["O", 0.9339, 0.6356, 0.8744], ["O", 0.042, 0.0058, 0.9599], ["O", 0.979, 0.7108, 0.7225], ["O", 0.4018, 0.5828, 0.9061], ["Al", 0.8568, 0.0881, 0.7177], ["O", 0.1652, 0.6443, 0.9097], ["Nb", 0.8196, 0.3258, 0.9354], ["Nb", 0.5294, 0.6866, 0.9336], ["O", 0.8006, 0.4679, 0.6931], ["O", 0.6017, 0.8813, 0.9161], ["O", 0.8306, 0.2337, 0.7243], ["O", 0.3972, 0.0804, 0.7899]]}, "structure_after_r2scan": {"lattice_angstrom": [[9.567, 5.524, 0.0], [-9.567, 5.524, 0.0], [0.0, 0.0, 47.188]], "sites_fractional": [["Ga", 0.0054, 0.5071, 0.5939], ["Ga", 0.1721, 0.8376, 0.5951], ["Ga", 0.0047, 0.0007, 0.595], ["Ga", 0.1677, 0.3402, 0.5956], ["Ga", 0.3401, 0.6697, 0.5953], ["Ga", 0.3362, 0.1702, 0.5949], ["Ga", 0.4985, 0.501, 0.5924], ["Ga", 0.6718, 0.8368, 0.5951], ["Ga", 0.5033, 0.0014, 0.5949], ["Ga", 0.6691, 0.3367, 0.5934], ["Ga", 0.836, 0.6697, 0.5945], ["Ga", 0.8384, 0.1719, 0.5918], ["N", 0.1753, 0.6727, 0.5813], ["N", 0.3411, 0.0073, 0.5809], ["N", 0.1687, 0.1716, 0.5825], ["N", 0.3332, 0.5022, 0.5803], ["N", 0.5052, 0.8354, 0.5813], ["N", 0.5012, 0.3351, 0.5806], ["N", 0.6658, 0.6686, 0.5808], ["N", 0.8388, 0.0023, 0.5811], ["N", 0.6692, 0.1703, 0.5808], ["N", 0.8361, 0.5026, 0.5812], ["N", 0.0044, 0.836, 0.5804], ["N", 0.0029, 0.3392, 0.5803], ["Ga", 0.1685, 0.6682, 0.5399], ["Ga", 0.3345, 0.001, 0.5398], ["Ga", 0.1667, 0.1674, 0.5402], ["Ga", 0.3327, 0.5004, 0.5394], ["Ga", 0.5005, 0.8332, 0.5399], ["Ga", 0.4996, 0.333, 0.5393], ["Ga", 0.6667, 0.6674, 0.5396], ["Ga", 0.8342, 0.9995, 0.5396], ["Ga", 0.6662, 0.1668, 0.5394], ["Ga", 0.8339, 0.5007, 0.5396], ["Ga", 0.0008, 0.8337, 0.5396], ["Ga", 0.0011, 0.3347, 0.5393], ["N", 0.0, 0.5, 0.526], ["N", 0.1667, 0.8333, 0.526], ["N", 0.0, 0.0, 0.526], ["N", 0.1667, 0.3333, 0.526], ["N", 0.3333, 0.6667, 0.526], ["N", 0.3333, 0.1667, 0.526], ["N", 0.5, 0.5, 0.526], ["N", 0.6667, 0.8333, 0.526], ["N", 0.5, 0.0, 0.526], ["N", 0.6667, 0.3333, 0.526], ["N", 0.8333, 0.6667, 0.526], ["N", 0.8333, 0.1667, 0.526], ["Ga", 0.0, 0.5, 0.4845], ["Ga", 0.1667, 0.8333, 0.4845], ["Ga", 0.0, 0.0, 0.4845], ["Ga", 0.1667, 0.3333, 0.4845], ["Ga", 0.3333, 0.6667, 0.4845], ["Ga", 0.3333, 0.1667, 0.4845], ["Ga", 0.5, 0.5, 0.4845], ["Ga", 0.6667, 0.8333, 0.4845], ["Ga", 0.5, 0.0, 0.4845], ["Ga", 0.6667, 0.3333, 0.4845], ["Ga", 0.8333, 0.6667, 0.4845], ["Ga", 0.8333, 0.1667, 0.4845], ["N", 0.1667, 0.6667, 0.4709], ["N", 0.3333, 1.0, 0.4709], ["N", 0.1667, 0.1667, 0.4709], ["N", 0.3333, 0.5, 0.4709], ["N", 0.5, 0.8333, 0.4709], ["N", 0.5, 0.3333, 0.4709], ["N", 0.6667, 0.6667, 0.4709], ["N", 0.8333, 1.0, 0.4709], ["N", 0.6667, 0.1667, 0.4709], ["N", 0.8333, 0.5, 0.4709], ["N", 0.0, 0.8333, 0.4709], ["N", 1.0, 0.3333, 0.4709], ["Ga", 0.1667, 0.6667, 0.4295], ["Ga", 0.3333, 1.0, 0.4295], ["Ga", 0.1667, 0.1667, 0.4295], ["Ga", 0.3333, 0.5, 0.4295], ["Ga", 0.5, 0.8333, 0.4295], ["Ga", 0.5, 0.3333, 0.4295], ["Ga", 0.6667, 0.6667, 0.4295], ["Ga", 0.8333, 1.0, 0.4295], ["Ga", 0.6667, 0.1667, 0.4295], ["Ga", 0.8333, 0.5, 0.4295], ["Ga", 0.0, 0.8333, 0.4295], ["Ga", 1.0, 0.3333, 0.4295], ["N", 0.0, 0.5, 0.4159], ["N", 0.1667, 0.8333, 0.4159], ["N", 0.0, 0.0, 0.4159], ["N", 0.1667, 0.3333, 0.4159], ["N", 0.3333, 0.6667, 0.4159], ["N", 0.3333, 0.1667, 0.4159], ["N", 0.5, 0.5, 0.4159], ["N", 0.6667, 0.8333, 0.4159], ["N", 0.5, 0.0, 0.4159], ["N", 0.6667, 0.3333, 0.4159], ["N", 0.8333, 0.6667, 0.4159], ["N", 0.8333, 0.1667, 0.4159], ["Ga", 0.0, 0.5, 0.3744], ["Ga", 0.1667, 0.8333, 0.3744], ["Ga", 0.0, 0.0, 0.3744], ["Ga", 0.1667, 0.3333, 0.3744], ["Ga", 0.3333, 0.6667, 0.3744], ["Ga", 0.3333, 0.1667, 0.3744], ["Ga", 0.5, 0.5, 0.3744], ["Ga", 0.6667, 0.8333, 0.3744], ["Ga", 0.5, 0.0, 0.3744], ["Ga", 0.6667, 0.3333, 0.3744], ["Ga", 0.8333, 0.6667, 0.3744], ["Ga", 0.8333, 0.1667, 0.3744], ["N", 0.1667, 0.6667, 0.3609], ["N", 0.3333, 1.0, 0.3609], ["N", 0.1667, 0.1667, 0.3609], ["N", 0.3333, 0.5, 0.3609], ["N", 0.5, 0.8333, 0.3609], ["N", 0.5, 0.3333, 0.3609], ["N", 0.6667, 0.6667, 0.3609], ["N", 0.8333, 1.0, 0.3609], ["N", 0.6667, 0.1667, 0.3609], ["N", 0.8333, 0.5, 0.3609], ["N", 0.0, 0.8333, 0.3609], ["N", 1.0, 0.3333, 0.3609], ["H", 0.3333, 1.0, 0.3393], ["H", 0.1667, 0.1667, 0.3393], ["H", 0.3333, 0.5, 0.3393], ["H", 0.5, 0.8333, 0.3393], ["H", 0.6667, 0.6667, 0.3393], ["H", 0.6667, 0.1667, 0.3393], ["H", 0.8333, 0.5, 0.3393], ["H", 0.0, 0.8333, 0.3393], ["H", 1.0, 0.3333, 0.3393], ["Ga", 0.9919, 0.4908, 0.0003], ["Ga", 0.1639, 0.827, 0.0013], ["Ga", 0.0021, 0.9984, 0.9987], ["Ga", 0.1597, 0.3265, 0.0009], ["Ga", 0.3334, 0.6677, 0.9971], ["Ga", 0.3272, 0.158, 0.0], ["Ga", 0.4983, 0.5029, 0.9991], ["Ga", 0.6656, 0.8329, 0.0016], ["Ga", 0.4958, 0.9967, 0.0013], ["Ga", 0.6615, 0.3273, 0.9996], ["Ga", 0.8304, 0.6635, 0.0014], ["Ga", 0.8311, 0.1653, 0.001], ["N", 0.1628, 0.6581, 0.0124], ["N", 0.3297, 0.994, 0.0148], ["N", 0.1662, 0.1633, 0.0141], ["N", 0.3282, 0.4987, 0.0119], ["N", 0.4952, 0.8298, 0.014], ["N", 0.495, 0.3324, 0.0119], ["N", 0.665, 0.6656, 0.0141], ["N", 0.8365, 0.9994, 0.0133], ["N", 0.6623, 0.1633, 0.0147], ["N", 0.8271, 0.4948, 0.0136], ["N", 0.9981, 0.8304, 0.0135], ["N", 0.9962, 0.3296, 0.0148], ["Ga", 0.1668, 0.6651, 0.0544], ["Ga", 0.3333, 0.9995, 0.0555], ["Ga", 0.1666, 0.166, 0.055], ["Ga", 0.3326, 0.5004, 0.0541], ["Ga", 0.4987, 0.8327, 0.055], ["Ga", 0.4993, 0.3334, 0.0542], ["Ga", 0.6664, 0.6665, 0.0552], ["Ga", 0.8346, 0.0004, 0.0547], ["Ga", 0.6661, 0.1664, 0.0553], ["Ga", 0.8323, 0.4989, 0.055], ["Ga", 0.9999, 0.8336, 0.0549], ["Ga", 0.9994, 0.3329, 0.0554], ["N", 0.0, 0.5, 0.0686], ["N", 0.1667, 0.8333, 0.0686], ["N", 0.0, 0.0, 0.0686], ["N", 0.1667, 0.3333, 0.0686], ["N", 0.3333, 0.6667, 0.0686], ["N", 0.3333, 0.1667, 0.0686], ["N", 0.5, 0.5, 0.0686], ["N", 0.6667, 0.8333, 0.0686], ["N", 0.5, 0.0, 0.0686], ["N", 0.6667, 0.3333, 0.0686], ["N", 0.8333, 0.6667, 0.0686], ["N", 0.8333, 0.1667, 0.0686], ["Ga", 0.0, 0.5, 0.1101], ["Ga", 0.1667, 0.8333, 0.1101], ["Ga", 0.0, 0.0, 0.1101], ["Ga", 0.1667, 0.3333, 0.1101], ["Ga", 0.3333, 0.6667, 0.1101], ["Ga", 0.3333, 0.1667, 0.1101], ["Ga", 0.5, 0.5, 0.1101], ["Ga", 0.6667, 0.8333, 0.1101], ["Ga", 0.5, 0.0, 0.1101], ["Ga", 0.6667, 0.3333, 0.1101], ["Ga", 0.8333, 0.6667, 0.1101], ["Ga", 0.8333, 0.1667, 0.1101], ["N", 0.1667, 0.6667, 0.1236], ["N", 0.3333, 1.0, 0.1236], ["N", 0.1667, 0.1667, 0.1236], ["N", 0.3333, 0.5, 0.1236], ["N", 0.5, 0.8333, 0.1236], ["N", 0.5, 0.3333, 0.1236], ["N", 0.6667, 0.6667, 0.1236], ["N", 0.8333, 1.0, 0.1236], ["N", 0.6667, 0.1667, 0.1236], ["N", 0.8333, 0.5, 0.1236], ["N", 0.0, 0.8333, 0.1236], ["N", 1.0, 0.3333, 0.1236], ["Ga", 0.1667, 0.6667, 0.1651], ["Ga", 0.3333, 1.0, 0.1651], ["Ga", 0.1667, 0.1667, 0.1651], ["Ga", 0.3333, 0.5, 0.1651], ["Ga", 0.5, 0.8333, 0.1651], ["Ga", 0.5, 0.3333, 0.1651], ["Ga", 0.6667, 0.6667, 0.1651], ["Ga", 0.8333, 1.0, 0.1651], ["Ga", 0.6667, 0.1667, 0.1651], ["Ga", 0.8333, 0.5, 0.1651], ["Ga", 0.0, 0.8333, 0.1651], ["Ga", 1.0, 0.3333, 0.1651], ["N", 0.0, 0.5, 0.1787], ["N", 0.1667, 0.8333, 0.1787], ["N", 0.0, 0.0, 0.1787], ["N", 0.1667, 0.3333, 0.1787], ["N", 0.3333, 0.6667, 0.1787], ["N", 0.3333, 0.1667, 0.1787], ["N", 0.5, 0.5, 0.1787], ["N", 0.6667, 0.8333, 0.1787], ["N", 0.5, 0.0, 0.1787], ["N", 0.6667, 0.3333, 0.1787], ["N", 0.8333, 0.6667, 0.1787], ["N", 0.8333, 0.1667, 0.1787], ["Ga", 0.0, 0.5, 0.2202], ["Ga", 0.1667, 0.8333, 0.2202], ["Ga", 0.0, 0.0, 0.2202], ["Ga", 0.1667, 0.3333, 0.2202], ["Ga", 0.3333, 0.6667, 0.2202], ["Ga", 0.3333, 0.1667, 0.2202], ["Ga", 0.5, 0.5, 0.2202], ["Ga", 0.6667, 0.8333, 0.2202], ["Ga", 0.5, 0.0, 0.2202], ["Ga", 0.6667, 0.3333, 0.2202], ["Ga", 0.8333, 0.6667, 0.2202], ["Ga", 0.8333, 0.1667, 0.2202], ["N", 0.1667, 0.6667, 0.2337], ["N", 0.3333, 1.0, 0.2337], ["N", 0.1667, 0.1667, 0.2337], ["N", 0.3333, 0.5, 0.2337], ["N", 0.5, 0.8333, 0.2337], ["N", 0.5, 0.3333, 0.2337], ["N", 0.6667, 0.6667, 0.2337], ["N", 0.8333, 1.0, 0.2337], ["N", 0.6667, 0.1667, 0.2337], ["N", 0.8333, 0.5, 0.2337], ["N", 0.0, 0.8333, 0.2337], ["N", 1.0, 0.3333, 0.2337], ["H", 0.3333, 1.0, 0.2553], ["H", 0.1667, 0.1667, 0.2553], ["H", 0.3333, 0.5, 0.2553], ["H", 0.5, 0.8333, 0.2553], ["H", 0.6667, 0.6667, 0.2553], ["H", 0.6667, 0.1667, 0.2553], ["H", 0.8333, 0.5, 0.2553], ["H", 0.0, 0.8333, 0.2553], ["H", 1.0, 0.3333, 0.2553], ["O", 0.7223, 0.934, 0.7396], ["O", 0.707, 0.8616, 0.6355], ["Al", 0.142, 0.6853, 0.8167], ["Al", 0.9885, 0.1926, 0.7994], ["O", 0.7973, 0.1548, 0.9628], ["O", 0.1991, 0.8763, 0.6319], ["O", 0.7469, 0.959, 0.8653], ["O", 0.7398, 0.5752, 0.8305], ["O", 0.8745, 0.0078, 0.8083], ["Al", 0.7395, 0.0195, 0.8981], ["O", 0.3069, 0.4896, 0.6802], ["O", 0.7944, 0.0145, 0.6845], ["O", 0.0536, 0.7119, 0.7884], ["O", 0.2477, 0.3917, 0.7476], ["O", 0.7729, 0.4594, 0.9185], ["Nb", 0.825, 0.6465, 0.9241], ["O", 0.9436, 0.4439, 0.9626], ["O", 0.1465, 0.5662, 0.7513], ["Nb", 0.0159, 0.6159, 0.7542], ["O", 0.6953, 0.1347, 0.9167], ["Al", 0.1245, 0.4702, 0.9009], ["O", 0.4859, 0.3426, 0.8174], ["Al", 0.7836, 0.2383, 0.8152], ["O", 0.183, 0.0953, 0.9165], ["O", 0.4987, 0.0051, 0.9608], ["O", 0.3706, 0.6598, 0.6349], ["Nb", 0.134, 0.4972, 0.658], ["O", 0.9326, 0.2428, 0.833], ["O", 0.666, 0.2602, 0.7894], ["O", 0.103, 0.1487, 0.7813], ["O", 0.4693, 0.5268, 0.8571], ["O", 0.0187, 0.1178, 0.7228], ["O", 0.6493, 0.8515, 0.9637], ["Nb", 0.794, 0.6221, 0.7032], ["O", 0.8422, 0.1669, 0.6311], ["Nb", 0.1744, 0.1997, 0.7462], ["O", 0.0138, 0.9836, 0.6356], ["Nb", 0.7121, 0.937, 0.8272], ["Nb", 0.5618, 0.5501, 0.8247], ["O", 0.153, 0.9526, 0.8711], ["Al", 0.4815, 0.1492, 0.9464], ["O", 0.1665, 0.818, 0.9623], ["Nb", 0.5975, 0.7537, 0.7295], ["O", 0.1573, 0.3772, 0.6331], ["O", 0.6405, 0.0567, 0.8204], ["O", 0.902, 0.0735, 0.9148], ["Al", 0.832, 0.3231, 0.6947], ["O", 0.8409, 0.7801, 0.6831], ["Al", 0.3227, 0.4348, 0.881], ["O", 0.8226, 0.6849, 0.6316], ["O", 0.6156, 0.747, 0.8181], ["O", 0.7291, 0.325, 0.8403], ["Al", 0.841, 0.5069, 0.8455], ["O", 0.2686, 0.9046, 0.9144], ["O", 0.2723, 0.6581, 0.8023], ["Al", 0.2559, 0.7663, 0.9376], ["Al", 0.8505, 0.8356, 0.6477], ["Al", 0.1815, 0.0055, 0.648], ["O", 0.4713, 0.2336, 0.6867], ["Al", 0.3835, 0.0517, 0.7539], ["O", 0.4282, 0.9543, 0.69], ["Nb", 0.2888, 0.5338, 0.7777], ["O", 0.8491, 0.45, 0.7538], ["O", 0.438, 0.5216, 0.792], ["O", 0.3217, 0.1118, 0.962], ["O", 0.306, 0.1458, 0.7409], ["O", 0.3173, 0.2742, 0.8734], ["Al", 0.7533, 0.2572, 0.7577], ["Nb", 0.0749, 0.17, 0.9316], ["Nb", 0.7039, 0.041, 0.6532], ["O", 0.6365, 0.2906, 0.9608], ["O", 0.4654, 0.1846, 0.9112], ["Nb", 0.1175, 0.7779, 0.883], ["O", 0.2694, 0.8809, 0.7378], ["O", 0.1433, 0.3844, 0.8028], ["O", 0.9473, 0.3621, 0.9071], ["O", 0.6399, 0.3354, 0.6329], ["O", 0.6842, 0.1798, 0.6783], ["Nb", 0.4617, 0.6032, 0.662], ["O", 0.6815, 0.6813, 0.9148], ["O", 0.3287, 0.1767, 0.6358], ["O", 0.5865, 0.5212, 0.6769], ["O", 0.4642, 0.4713, 0.6315], ["O", 0.9942, 0.3728, 0.6811], ["O", 0.184, 0.4647, 0.8653], ["O", 0.8221, 0.654, 0.9623], ["O", 0.4436, 0.6899, 0.7509], ["Nb", 0.5099, 0.3423, 0.655], ["O", 0.3491, 0.6994, 0.9568], ["Nb", 0.3276, 0.1217, 0.8839], ["O", 0.1974, 0.7608, 0.8499], ["Al", 0.6482, 0.0006, 0.9473], ["O", 0.4321, 0.1071, 0.8527], ["O", 0.0, 0.5195, 0.8293], ["Nb", 0.514, 0.1939, 0.8174], ["O", 0.5037, 0.5559, 0.9615], ["O", 0.1071, 0.2781, 0.9639], ["O", 0.5412, 0.9913, 0.6326], ["O", 0.5468, 0.7469, 0.6912], ["O", 0.1742, 0.9591, 0.6838], ["Al", 0.1563, 0.9543, 0.9413], ["Al", 0.0766, 0.4118, 0.8353], ["O", 0.8644, 0.2247, 0.7813], ["Nb", 0.2409, 0.8468, 0.6984], ["O", 0.0058, 0.8027, 0.9185], ["Al", 0.5356, 0.1284, 0.7004], ["O", 0.6825, 0.6381, 0.7323], ["O", 0.1907, 0.6714, 0.6828], ["O", 0.1793, 0.3434, 0.9096], ["O", 0.557, 0.139, 0.7377], ["O", 0.0325, 0.5353, 0.6323], ["O", 0.928, 0.6296, 0.8746], ["O", 0.0391, 0.0029, 0.9601], ["O", 0.9767, 0.698, 0.7207], ["O", 0.3962, 0.5793, 0.9065], ["Al", 0.8472, 0.078, 0.7188], ["O", 0.1623, 0.6423, 0.9099], ["Nb", 0.8174, 0.3242, 0.9356], ["Nb", 0.525, 0.6855, 0.9338], ["O", 0.7845, 0.4525, 0.6938], ["O", 0.5951, 0.8796, 0.9164], ["O", 0.8232, 0.2248, 0.7253], ["O", 0.3923, 0.066, 0.7908]]}, "definitions": "The barrier for holes is the channel's valence edge less the insulator's, and that for electrons is the insulator's conduction edge less the channel's. By our own rule, the glass's valence edge passes over one filled level for every 20 anions, which in oxides usually puts it 0.2 to 0.7 eV under the highest, and with nitrogen can put it further. Its conduction edge passes over up to as many empty levels that are spread over fewer than ten atoms.", "run_times": ["r²SCAN and HSE06 on the channel's crystal (4 atoms): 11 s on 16 vCPUs (Intel Xeon).", "melt, quench and vibrations of the glass with PET-MAD, 6 runs (108 atoms): 1,263 to 2,820 s each on 4 vCPUs (AMD EPYC, Intel Xeon).", "r²SCAN relaxation of the glass in the DFT code, 6 runs (108 atoms): 169 to 514 s each on 16 vCPUs (AMD EPYC, Intel Xeon).", "levels of the glass in the DFT code, once with HSE06 and twice with dielectric-dependent PBE0, 6 runs (108 atoms): 266 to 486 s each on 16 vCPUs (AMD EPYC, Intel Xeon).", "melt and quench of the insulator on the channel with PET-MAD, 10 runs (291 atoms): 1,407 to 2,378 s each on 16 vCPUs (AMD EPYC).", "r²SCAN relaxation of the stack in the DFT code, 10 runs (381 atoms): 387 to 877 s each on 16 vCPUs (AMD EPYC, Intel Xeon)."]}